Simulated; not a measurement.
{"formula": "KErP2S7", "space_group": "P2_1/c", "property": "dielectric response", "method": {"name": "r²SCAN perturbation theory, at 0 K", "program": "our DFT code", "known_error": "In our tests against measurements, in r²SCAN, electronic permittivities of main-group and closed-shell compounds were typically 4% too high (65 crystals), and static ones under 20 were 4% off (85, mostly measured at room temperature), but no tested crystal had 4f in the core without being an oxide."}, "notes": ["The indices and the reflectance, at normal incidence, hold well below the gap and above the vibrations, and the polarisability is by Clausius and Mossotti's relation. A single permittivity is a mean over directions, and the single index and the reflectance follow from the mean electronic permittivity. The principal indices are listed lowest first, and the birefringence is their spread.", "Tensors have x along a and y in the plane of a and b, and a Born tensor is that of the atom at its site's listed position, with a row for each direction of the field. An element's sites are numbered in the structure's order.", "The listed frequencies are harmonic, at Γ and transverse, with each degenerate set given once. Stability away from Γ wasn't calculated.", "The remaining notes are on the crystal's structure and ground state.", "Er is calculated as trivalent, with its 4f electrons held in the core, so their moment and levels are left out. Its PAW file is pslibrary's, regenerated with an added f projector that was set by agreement with VASP.", "The gap in r²SCAN is usually too narrow, but the 4f levels that are left out, above all Pr's and Tb's, can really lie inside a wide gap, and make the real one narrower still."], "structure": {"cell": {"a": 9.577, "b": 12.34, "c": 8.977, "beta": 90.15}, "sites": [["K", "4e", 0.1093, 0.1901, 0.1294], ["Er", "4e", 0.3584, 0.6429, 0.6076], ["P", "4e", 0.2255, 0.6063, 0.976], ["P", "4e", 0.323, 0.0341, 0.8015], ["S", "4e", 0.1306, 0.7118, 0.1139], ["S", "4e", 0.1319, 0.5575, 0.7876], ["S", "4e", 0.1739, 0.5319, 0.4307], ["S", "4e", 0.2572, 0.0487, 0.5762], ["S", "4e", 0.3544, 0.1921, 0.8542], ["S", "4e", 0.4077, 0.6796, 0.9188], ["S", "4e", 0.5, 0.5545, 0.3211]], "relaxed_in": "r²SCAN", "starting_structure": "a calculated one from the Materials Project"}, "values": {"static_permittivity": 8.54, "electronic_permittivity": 4.59, "ionic_permittivity": 3.95, "refractive_index": 2.14, "principal_refractive_indices": [2.001, 2.138, 2.282], "birefringence": 0.28, "reflectance_below_the_gap": 0.132, "electronic_polarisability_Å3_per_formula_unit": 34.5, "static_permittivity_tensor": [[7.29, 0, 0.08], [0, 8.22, 0], [0.08, 0, 10.1]], "electronic_permittivity_tensor": [[4.02, 0, 0.11], [0, 4.57, 0], [0.11, 0, 5.2]], "born_charges_e": [{"site": "K", "mean": 1.43, "tensor": [[1.7, -0.14, -0.03], [0.03, 1.41, 0.07], [-0.11, -0.04, 1.17]]}, {"site": "Er", "mean": 3.23, "tensor": [[2.56, -0.55, 0.15], [-0.89, 3.2, 0.14], [0.23, -0.09, 3.93]]}, {"site": "P1", "mean": 2.54, "tensor": [[1.5, -0.06, 0.06], [0.13, 2.83, 0.11], [0.11, -0.6, 3.29]]}, {"site": "P2", "mean": 2.48, "tensor": [[2.16, 0.48, 0.06], [0.66, 2.29, 0.4], [0.01, -0.91, 3.0]]}, {"site": "S1", "mean": -1.36, "tensor": [[-1.27, 0.1, 0.27], [-0.05, -1.56, -0.37], [0.28, -0.23, -1.26]]}, {"site": "S2", "mean": -1.51, "tensor": [[-0.93, -0.19, -0.29], [-0.18, -1.14, -0.04], [-0.33, 0.07, -2.47]]}, {"site": "S3", "mean": -1.36, "tensor": [[-1.39, 0.21, 0.24], [0.28, -1.03, -0.48], [0.29, -0.76, -1.68]]}, {"site": "S4", "mean": -1.26, "tensor": [[-0.5, 0, -0.23], [-0.05, -1.46, -0.44], [-0.27, -0.23, -1.83]]}, {"site": "S5", "mean": -1.48, "tensor": [[-1.39, -0.22, -0.16], [-0.32, -1.87, -0.38], [-0.2, -0.19, -1.18]]}, {"site": "S6", "mean": -1.34, "tensor": [[-0.88, -0.32, 0.1], [-0.44, -1.32, -0.37], [0.17, -0.25, -1.81]]}, {"site": "S7", "mean": -1.35, "tensor": [[-1.57, 0.11, -0.16], [0.22, -1.34, -0.11], [-0.17, -0.41, -1.15]]}], "infrared_active_frequencies_cm-1": [39, 57, 59, 66, 70, 77, 80, 82, 86, 92, 98, 98, 101, 106, 107, 116, 118, 124, 130, 131, 138, 147, 148, 156, 158, 161, 165, 173, 175, 177, 180, 195, 201, 208, 216, 242, 242, 252, 256, 263, 272, 278, 278, 285, 294, 305, 309, 399, 402, 411, 411, 468, 469, 534, 535, 578, 580, 591, 593, 596, 601, 629, 630], "permittivity_that_each_adds": [0.0, 0.0, 0.13, 0.18, 0.19, 0.02, 0.01, 0.08, 0.01, 0.38, 0.63, 0.13, 0.11, 0.22, 0.01, 0.11, 0.25, 0.03, 0.16, 0.07, 0.05, 0.07, 0.0, 0.03, 0.08, 0.0, 0.0, 0.01, 0.04, 0.03, 0.0, 0.02, 0.0, 0.02, 0.01, 0.01, 0.01, 0.01, 0.16, 0.05, 0.02, 0.0, 0.02, 0.06, 0.01, 0.01, 0.0, 0.03, 0.05, 0.0, 0.0, 0.04, 0.13, 0.0, 0.0, 0.01, 0.01, 0.0, 0.04, 0.05, 0.03, 0.05, 0.03], "other_optical_frequencies_cm-1": [46, 46, 58, 59, 65, 66, 75, 79, 84, 87, 89, 93, 97, 98, 99, 106, 108, 110, 116, 116, 132, 133, 133, 138, 138, 141, 146, 166, 167, 171, 173, 177, 180, 181, 199, 213, 217, 217, 244, 252, 256, 257, 260, 262, 279, 279, 284, 290, 305, 310, 399, 399, 409, 411, 466, 468, 531, 531, 577, 581, 590, 593, 598, 606, 618, 629], "highest_polar_longitudinal_frequency_cm-1": 641}, "ground_state": {"method": "r²SCAN", "program": "our DFT code", "energy_above_hull_meV_per_atom": 0, "magnetic_order_without_4f_moments": "none"}, "notes_on_the_results": {"notes": ["Of the 3.95 that the ions add to the mean permittivity, 0.63 comes from the vibration at 98 cm⁻¹ (kinetic energy 45% S, 32% K, 13% Er and 10% P) and 0.38 from that at 92 cm⁻¹ (49% K, 36% S and 11% Er). The lowest vibration that adds 0.1 or more is at 59 cm⁻¹ (35% Er, 34% K and 29% S), and adds 0.13. The polar vibrations' mean frequency, weighted by what each adds and taken over inverse squares, is 106 cm⁻¹.", "The lowest optical vibration's kinetic energy is 57% S, 28% Er and 11% P, and the highest one's 64% P and 36% S.", "The structure's symmetry forbids piezoelectricity."]}, "run_times": {"this_property": ["Our DFT code, r²SCAN DFPT Γ-point phonons, permittivity and Born charges with their ground state (44 atoms, 12 k-points, 192-point k-mesh for the field's response in a reduced basis): 32 min on 32 vCPUs (Intel Xeon)."]}}